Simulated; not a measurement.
{"material": "amorphous SiO₂/largely crystalline HfO₂ with an oxide layer of Pr, at 3.6×10¹⁴ cations/cm²", "family": "thinner and thicker dipole layers between amorphous silica and largely crystalline hafnia", "design": {"dopant": "Pr", "codopant": null, "share": 50, "cations": 4}, "added_cations_1e14_per_cm2": {"Pr": 3.63}, "method": "Learned potentials made this structure. NEP89 quenched the two films, and PET-MAD relaxed them, and then, with every mass set to 25 u, melted the middle of the stack at 5000 K, held it at 3200 K for 4.5 ps, cooled it to 1400 K in 9 ps and then to 100 K, and relaxed it. r²SCAN in our DFT code at 500 eV (PAW, Γ point, dipole correction) then relaxed it for up to 12 steps, towards 0.12 eV/Å. Atoms tagged 0 stayed where the potentials put them, and those tagged 2 moved as one body. The undoped stacks' and crystalline oxides' values were calculated beforehand in our DFT code, with the same PAW files. A threshold shift is the vacuum step of a blank, which is the same stack with a layer of HfO₂, less this stack's. The learned potential is poor for open 4f shells, so it melted La in place of Pr, and only the DFT relaxation tells the two apart. There Pr is trivalent, with its 4f electrons held in the core, so their levels are left out of the gap. The blank's layer has as many cations as this one. What HSE06 adds to the blank is taken from a blank with eight. No cell was tested for whether bonds still join the silica to the hafnia.", "check_against_measurements": "At this dose the method failed its check. With La, Al and Y, mean shifts from the blank were 0.165 V off, where predicting no shift gives 0.166, though the three came out in the measured order. From the stack with no layer, which wasn't the check's zero, they were 0.05 V off. The measured values were interpolated or scaled from other doses, and the other elements and quantities are unchecked at this one. No measured shift was compared for Pr.", "limits": "There is no silicon channel, gate metal or fixed charge, and the layer was put at the interface by hand. The potentials have no explicit long-range electrostatics. PET-MAD's energies favour large dipoles more than r²SCAN's do, so it probably exaggerates differences between layers. The slab's free faces can set its gap. The melt's height is fixed by an assumed volume for each oxide, which the added thickness mostly repeats.", "note": "This is one small glass. Its step scatters from glass to glass by 0.6 to 1.2 V, depending on the layer, so only the mean of many is a prediction. A state's shares are as our DFT code divides it among the atoms, and another division would give other shares.", "caution": "Some of these results are doubtful; see the notes after them.", "zero_of_the_shifts": "The blank only adds HfO₂ to HfO₂, which should shift nothing, yet its vacuum step lies 0.21 ± 0.05 V from that of the stack with no layer, for an unknown cause. So the zero of these shifts is unsure by about that much, and those from the blank were mostly more negative than the measured ones.", "threshold_shift_of_all_cells_V": {"mean": -0.309, "standard_error": 0.072, "cells": 127, "mean_from_the_stack_with_no_layer": -0.095}, "r2SCAN": {"vacuum_step_hafnia_less_silica_eV": -1.737, "slab_gap_eV": 4.175, "highest_filled_state_shares": {"Si": 0.01, "O": 0.96, "Hf": 0.03, "Pr": 0.01}, "lowest_empty_state_shares": {"Si": 0.0, "O": 0.4, "Hf": 0.6, "Pr": 0.0}, "threshold_shift_V": 0.159, "largest_force_left_eV_per_angstrom": 0.072, "dopants": {"Pr": {"effective_coordination_number": 5.17, "oxygen_bond_angstrom": 2.388, "share_of_its_oxygens_on_Si": 0.25, "share_of_its_oxygens_on_Hf": 0.95}}, "Si_O_Si_bridges": 40, "oxygens_on_one_Si": 16, "O_O_bonds": 0}, "structure_from_the_learned_potentials": {"cell_angstrom": [10.5, 10.5, 28.0], "elements": "Si O O O O Si O Si O O O O O O O O Si O O O O Si Si O Si Si Si Si O O O O O O O O O Si O O O Si Si O O O Si O Si Si Si Si O O Si O O O O O O O Si Si O O Si Si O Si O O O O O O O Hf O O O O O O Hf Hf Hf Hf Hf Hf Hf O O Hf Hf Hf Hf Hf Hf Hf Hf Hf Hf O O O O O Hf O O O Hf O O Hf O O O O O O O O O O O O O Hf O O Hf O O O O O Hf O O O O O Pr O O O O Pr O Pr O Pr", "tags": "0000011001100101111111111000100010000001101111100111010010010100111111102211121211121211122221211111122122122111212211122212221222112222111221121111111111", "positions_angstrom": [[9.438, 1.567, 7.319], [3.667, 6.087, 7.478], [10.252, 8.343, 5.698], [7.912, 2.169, 7.472], [0.241, 3.894, 8.6], [1.764, 8.505, 13.429], [2.393, 3.494, 12.531], [0.986, 3.529, 7.226], [6.335, 0.138, 7.233], [6.096, 6.684, 12.107], [6.373, 3.438, 11.513], [3.45, 8.221, 9.001], [4.907, 9.695, 5.341], [1.194, 2.271, 10.674], [9.073, 8.654, 8.197], [4.824, 2.777, 13.693], [9.883, 9.294, 11.807], [6.93, 4.158, 14.027], [0.172, 4.681, 10.982], [1.938, 7.943, 14.99], [6.284, 0.466, 11.104], [5.963, 7.409, 10.665], [9.183, 1.996, 17.868], [9.814, 8.156, 10.676], [9.783, 4.74, 9.589], [6.342, 1.71, 7.588], [2.511, 9.424, 8.411], [1.383, 8.343, 5.902], [2.13, 10.092, 13.796], [2.467, 2.821, 7.349], [5.47, 8.047, 7.282], [5.261, 2.635, 6.772], [9.867, 2.526, 16.498], [9.355, 0.16, 6.538], [1.267, 4.969, 6.552], [10.402, 2.577, 6.463], [9.43, 6.233, 8.938], [3.481, 10.419, 5.753], [10.253, 1.352, 8.713], [1.871, 10.429, 9.466], [5.249, 6.489, 9.533], [2.72, 5.62, 6.232], [0.905, 3.419, 11.797], [8.287, 4.084, 9.735], [6.214, 2.284, 9.144], [7.399, 7.75, 10.013], [7.523, 4.751, 15.412], [7.583, 8.795, 5.953], [6.082, 9.27, 6.418], [7.277, 2.904, 10.231], [5.118, 10.105, 11.83], [8.906, 7.668, 9.448], [2.229, 6.995, 5.468], [0.072, 0.098, 11.192], [9.071, 9.065, 6.609], [2.196, 9.582, 5.183], [2.592, 5.941, 18.255], [1.453, 8.596, 7.508], [3.56, 4.339, 5.565], [6.772, 8.619, 16.944], [3.37, 10.364, 7.393], [8.316, 8.091, 14.255], [4.518, 7.212, 8.29], [3.714, 2.834, 6.252], [8.436, 9.907, 12.246], [3.896, 0.708, 15.254], [7.638, 0.777, 11.925], [6.324, 2.992, 13.079], [10.398, 3.088, 13.028], [0.692, 0.926, 9.967], [2.656, 7.546, 12.529], [3.457, 1.497, 5.322], [0.225, 9.772, 20.791], [3.729, 1.998, 20.999], [1.988, 3.309, 19.148], [0.039, 1.24, 18.47], [5.347, 0.404, 18.27], [7.228, 0.526, 22.379], [3.88, 5.717, 15.849], [7.224, 9.772, 20.792], [5.532, 3.32, 19.183], [5.444, 5.727, 18.148], [2.514, 0.457, 17.693], [5.476, 6.933, 22.81], [5.215, 7.142, 16.603], [3.727, 0.525, 22.378], [7.097, 4.631, 18.611], [7.047, 9.734, 18.556], [1.975, 6.196, 16.26], [1.976, 8.364, 21.275], [8.977, 3.117, 21.295], [8.975, 4.491, 22.764], [1.978, 1.676, 22.815], [1.667, 2.358, 17.294], [5.476, 8.363, 21.275], [0.344, 9.723, 18.502], [0.217, 3.733, 14.891], [3.119, 1.598, 13.582], [6.526, 7.954, 13.643], [3.78, 4.428, 18.646], [3.797, 9.651, 18.709], [7.226, 5.783, 22.389], [3.726, 5.783, 22.389], [5.447, 8.511, 19.199], [8.976, 6.932, 22.81], [5.475, 9.737, 22.742], [1.107, 4.335, 16.779], [1.974, 4.491, 22.764], [5.477, 3.115, 21.296], [0.439, 7.098, 17.213], [7.081, 3.789, 16.676], [4.922, 7.588, 14.666], [0.226, 5.782, 22.388], [5.8, 9.717, 13.245], [3.724, 4.523, 20.81], [0.227, 0.526, 22.378], [7.935, 0.965, 17.738], [3.615, 3.055, 17.156], [1.452, 5.291, 14.47], [0.225, 4.524, 20.808], [5.476, 4.491, 22.763], [7.227, 4.525, 20.809], [8.449, 5.996, 18.256], [0.226, 2.001, 21.0], [8.979, 9.736, 22.743], [1.975, 6.932, 22.808], [9.113, 4.971, 15.302], [3.726, 7.246, 20.993], [0.225, 7.246, 20.991], [8.976, 8.362, 21.275], [8.831, 3.22, 18.955], [0.503, 9.727, 16.536], [1.978, 3.115, 21.295], [8.977, 1.675, 22.817], [7.226, 7.246, 20.992], [7.228, 2.001, 21.0], [1.696, 2.186, 15.175], [7.254, 1.653, 13.267], [2.413, 9.823, 15.837], [5.479, 1.675, 22.817], [1.977, 9.738, 22.743], [3.828, 0.535, 12.032], [9.011, 8.939, 18.898], [3.722, 9.771, 20.79], [8.925, 7.633, 16.282], [5.076, 8.747, 10.93], [6.873, 6.212, 15.666], [3.683, 8.588, 16.958], [1.96, 8.744, 19.196], [3.57, 5.67, 13.401], [0.208, 8.622, 13.001], [5.475, 1.875, 16.524], [8.332, 1.803, 10.865], [0.148, 5.387, 18.701]]}, "structure_after_r2SCAN": {"cell_angstrom": [10.5, 10.5, 28.0], "elements": "Si O O O O Si O Si O O O O O O O O Si O O O O Si Si O Si Si Si Si O O O O O O O O O Si O O O Si Si O O O Si O Si Si Si Si O O Si O O O O O O O Si Si O O Si Si O Si O O O O O O O Hf O O O O O O Hf Hf Hf Hf Hf Hf Hf O O Hf Hf Hf Hf Hf Hf Hf Hf Hf Hf O O O O O Hf O O O Hf O O Hf O O O O O O O O O O O O O Hf O O Hf O O O O O Hf O O O O O Pr O O O O Pr O Pr O Pr", "tags": "0000011001100101111111111000100010000001101111100111010010010100111111102211121211121211122221211111122122122111212211122212221222112222111221121111111111", "positions_angstrom": [[9.438, 1.567, 7.319], [3.667, 6.087, 7.478], [10.252, 8.343, 5.698], [7.912, 2.169, 7.472], [0.241, 3.894, 8.6], [1.741, 8.402, 13.433], [2.331, 3.523, 12.555], [0.986, 3.529, 7.226], [6.335, 0.138, 7.233], [6.158, 6.51, 12.037], [6.405, 3.408, 11.509], [3.45, 8.221, 9.001], [4.907, 9.695, 5.341], [1.162, 2.237, 10.714], [9.073, 8.654, 8.197], [4.761, 2.769, 13.572], [9.858, 9.252, 11.823], [6.892, 4.043, 14.076], [0.135, 4.661, 10.99], [1.928, 7.833, 14.995], [6.245, 0.351, 11.098], [5.975, 7.303, 10.649], [9.224, 1.666, 17.934], [9.784, 8.12, 10.69], [9.774, 4.734, 9.583], [6.342, 1.71, 7.588], [2.511, 9.424, 8.411], [1.383, 8.343, 5.902], [2.171, 9.974, 13.778], [2.467, 2.821, 7.349], [5.47, 8.047, 7.282], [5.261, 2.635, 6.772], [9.964, 2.314, 16.629], [9.355, 0.16, 6.538], [1.267, 4.969, 6.552], [10.402, 2.577, 6.463], [9.43, 6.233, 8.938], [3.481, 10.419, 5.753], [10.253, 1.352, 8.713], [1.852, 10.416, 9.47], [5.246, 6.44, 9.496], [2.72, 5.62, 6.232], [0.857, 3.405, 11.81], [8.294, 4.041, 9.719], [6.206, 2.256, 9.148], [7.375, 7.74, 9.974], [7.484, 4.447, 15.513], [7.583, 8.795, 5.953], [6.082, 9.27, 6.418], [7.284, 2.868, 10.221], [5.066, 10.044, 11.864], [8.894, 7.661, 9.44], [2.229, 6.995, 5.468], [0.021, 0.06, 11.188], [9.071, 9.065, 6.609], [2.196, 9.582, 5.183], [2.472, 5.782, 18.349], [1.453, 8.596, 7.508], [3.56, 4.339, 5.565], [6.763, 8.387, 16.957], [3.37, 10.364, 7.393], [8.187, 7.785, 14.271], [4.518, 7.212, 8.29], [3.714, 2.834, 6.252], [8.389, 9.829, 12.279], [3.942, 0.665, 15.194], [7.597, 0.704, 11.901], [6.295, 2.931, 13.058], [10.352, 3.046, 13.036], [0.665, 0.901, 9.978], [2.627, 7.432, 12.542], [3.457, 1.497, 5.322], [0.16, 9.467, 20.783], [3.664, 1.693, 20.991], [1.894, 3.07, 19.139], [0.033, 0.834, 18.506], [5.379, 0.17, 18.45], [7.163, 0.221, 22.372], [3.755, 5.651, 15.934], [7.159, 9.466, 20.785], [5.444, 3.035, 19.148], [5.375, 5.468, 18.217], [2.733, 0.376, 17.629], [5.411, 6.627, 22.803], [5.217, 6.928, 16.662], [3.662, 0.219, 22.37], [7.039, 4.34, 18.623], [7.037, 9.473, 18.593], [1.887, 6.146, 16.347], [1.911, 8.058, 21.267], [8.912, 2.811, 21.287], [8.91, 4.185, 22.756], [1.912, 1.371, 22.807], [1.617, 2.122, 17.31], [5.412, 8.057, 21.267], [0.281, 9.24, 18.415], [0.242, 3.611, 14.916], [3.118, 1.533, 13.57], [6.488, 7.915, 13.481], [3.695, 4.265, 18.662], [3.78, 9.439, 18.713], [7.16, 5.477, 22.382], [3.661, 5.478, 22.381], [5.384, 8.219, 19.171], [8.91, 6.626, 22.802], [5.41, 9.432, 22.734], [1.067, 4.24, 16.799], [1.909, 4.185, 22.756], [5.412, 2.809, 21.288], [0.364, 7.152, 17.394], [7.068, 3.393, 16.711], [5.116, 7.263, 14.657], [0.161, 5.477, 22.38], [5.679, 9.712, 13.327], [3.659, 4.217, 20.802], [0.162, 0.221, 22.37], [7.954, 0.665, 17.748], [3.52, 2.989, 17.132], [1.364, 5.248, 14.544], [0.16, 4.219, 20.801], [5.411, 4.186, 22.756], [7.162, 4.219, 20.801], [8.416, 5.684, 18.348], [0.162, 1.696, 20.992], [8.914, 9.43, 22.735], [1.91, 6.627, 22.801], [9.068, 4.735, 15.421], [3.661, 6.941, 20.986], [0.16, 6.94, 20.984], [8.912, 8.056, 21.268], [8.812, 2.896, 19.001], [0.654, 9.697, 16.52], [1.913, 2.81, 21.287], [8.912, 1.369, 22.809], [7.161, 6.94, 20.984], [7.163, 1.695, 20.993], [1.688, 2.091, 15.154], [7.21, 1.584, 13.233], [2.502, 9.724, 15.804], [5.414, 1.37, 22.81], [1.912, 9.432, 22.736], [3.774, 0.482, 11.981], [8.919, 8.591, 18.924], [3.656, 9.466, 20.782], [8.747, 7.244, 16.337], [5.091, 8.613, 11.06], [6.839, 5.831, 16.01], [3.703, 8.422, 16.924], [1.958, 8.535, 19.192], [3.499, 5.551, 13.489], [0.184, 8.582, 13.022], [5.348, 1.683, 16.774], [8.296, 1.715, 10.832], [0.112, 5.106, 18.724]]}, "notes_on_the_results": {"known_limit": "Where our DFT code holds a lanthanide's 4f shell in the core, it uses pslibrary's PAW files with an added f projector. That projector was set by agreement with VASP, so a repeat in VASP isn't wholly independent. "}, "run_times": ["melt and quench of 2 cells with the learned potential PET-MAD, 64 runs (154 atoms): 2,975 to 7,373 s each on 4 vCPUs (AMD EPYC, Intel Xeon).", "r²SCAN relaxation in our DFT code, 128 runs (154 atoms): 126 to 710 s each on 16 vCPUs (AMD EPYC, Intel Xeon).", "HSE06 single point in our DFT code, 4 runs (154 atoms): 412 to 942 s each on 16 vCPUs (AMD EPYC, Intel Xeon)."]}